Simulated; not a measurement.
{"material": "monolayer PbI₂ on Nb₂CS₂", "family": "contacts to monolayer semiconductors", "design": {"channel": "PbI2", "contact": "Nb2CS2", "face": null}, "system": "monolayer PbI₂ on Nb₂CS₂", "channel": "PbI₂", "contact": "Nb₂CS₂", "contact_structure": "sulfur-ended MXene", "contact_face": "(0001)", "method": "One unstrained sheet on a slab of the contact, relaxed in r²SCAN+rVV10 by our DFT code, with 0.1 eV of Gaussian smearing, from a structure that the learned potential PET-MAD had chosen and relaxed. The Fermi level and the electrostatic potential are from r²SCAN+rVV10 single points in our DFT code. The work of separation is from r²SCAN+rVV10 single points on the whole and its two parts, in our DFT code. The free sheet's HSE06 band edges, from our DFT code, with spin–orbit shifts from HSE06 runs with and without the coupling in our DFT code, are placed by the electrostatic potential at the sheet's innermost atoms. The values are the cells' weighted mean. The check against measurements used spin–orbit shifts from r²SCAN+rVV10 in VASP, and wasn't repeated with the shifts that are used here.", "check_against_measurements": {"summary": "Against published spectra of 18 monolayers on clean conductors (such as those of Bruix et al.), hole barriers were 0.20 eV off (root mean square, and 0.64 at worst), and the change from one channel to another 0.13 eV off, while three monolayer transistors' electron barriers (Xing et al. and Liu et al.) were 0.16 to 0.63 eV under the calculated ones. The change from one contact to another is much less sure: in those spectra it was 0.23 eV off, no better than predicting no change (0.20), and in devices, mostly of thicker flakes that were calculated as one sheet, it was 0.34 eV off against 0.42, a gain that rests on one laboratory's series, with only 5 of 14 large calculated changes measured at half their size or more. One more measured contact gave no result, as its relaxation didn't settle. A later comparison, with one spectrum each of MoSSe, WSSe, PtTe₂, phosphorene, arsenene and PbI₂ (such as that of Sakano et al.), was worse: their hole barriers were 0.38 eV off (0.73 for phosphorene), and a change of channel 0.41 eV, against 0.73 for predicting none. Beyond those, only the dichalcogenides of Mo and W, PtSe₂, InSe and GaSe were compared. The other properties, the metallic compounds and most of the other contacts weren't.", "properties": {"electron barrier": {"bar": "missed, with an error of 0.23 eV in a change of contact in spectra, against 0.20 for predicting no change, though it met the bar in devices and, over all the spectra, for a change of channel", "least_change_taken_as_resolved": "0.45 eV"}, "hole barrier": {"bar": "missed, with an error of 0.23 eV in a change of contact in spectra, against 0.20 for predicting no change, though it met the bar in devices and, over all the spectra, for a change of channel", "least_change_taken_as_resolved": "0.45 eV"}}, "failed": {"a barrier's change between two contacts, against spectra": "an error in a change of 0.23 eV, against a bar of 0.40 and 0.20 for predicting no change, though it beat that against devices"}}, "limits": "This is an ideal, clean and static contact to an undoped sheet, unlike a metal that is evaporated straight onto one. The free sheet's edges are moved rigidly, which leaves out the contact's screening of the gap and the mixing of their states. Barriers read from transistors can be far lower. Only pure Fe, Co and Ni have spin, and no charge density wave is looked for, though a contact's free top layer can relax into one. The sheet can shift one thin slab's work function by up to about 0.3 eV.", "definitions": "The electron barrier is the sheet's conduction edge less the Fermi level, and the hole barrier the Fermi level less its valence edge. The spacing is between the two facing planes of atoms. The work of separation parts the two without letting either relax.", "free_sheet": {"structure": "1T", "lattice_A": [4.556, 4.556], "ionisation_energy_eV": 6.732, "electron_affinity_eV": 4.278}, "values": {"electron_barrier_eV": 1.45, "hole_barrier_eV": 1.004, "work_function_of_slab_underside_eV": 5.89, "vacuum_level_change_on_adding_sheet_eV": -0.166, "rigid_work_of_separation_J_per_m2": 0.209, "spacing_between_outer_planes_A": 3.525}, "cells": [{"contact_thickness": "2 layers", "contact_strains": [0.0195, 0.0195], "area_A2": 125.82, "weight": 1, "values": {"electron_barrier_eV": 1.45, "hole_barrier_eV": 1.004, "work_function_of_slab_underside_eV": 5.89, "vacuum_level_change_on_adding_sheet_eV": -0.166, "rigid_work_of_separation_J_per_m2": 0.209, "spacing_between_outer_planes_A": 3.525}, "largest_force_eV_per_A": 0.028, "structure_from_learned_potential": {"cell_A": [[-2.278, 11.836, 0.0], [-9.111, -7.891, 0.0], [0.0, 0.0, 35.655]], "symbols": ["I", "Pb", "I", "I", "Pb", "I", "I", "Pb", "I", "I", "Pb", "I", "I", "Pb", "I", "I", "Pb", "I", "I", "Pb", "I", "S", "S", "S", "S", "S", "S", "S", "S", "S", "S", "S", "S", "S", "Nb", "Nb", "Nb", "Nb", "Nb", "Nb", "Nb", "Nb", "Nb", "Nb", "Nb", "Nb", "Nb", "C", "C", "C", "C", "C", "C", "C", "C", "C", "C", "C", "C", "C", "Nb", "Nb", "Nb", "Nb", "Nb", "Nb", "Nb", "Nb", "Nb", "Nb", "Nb", "Nb", "Nb", "S", "S", "S", "S", "S", "S", "S", "S", "S", "S", "S", "S", "S", "S", "S", "S", "S", "S", "S", "S", "S", "S", "S", "S", "S", "S", "Nb", "Nb", "Nb", "Nb", "Nb", "Nb", "Nb", "Nb", "Nb", "Nb", "Nb", "Nb", "Nb", "C", "C", "C", "C", "C", "C", "C", "C", "C", "C", "C", "C", "C", "Nb", "Nb", "Nb", "Nb", "Nb", "Nb", "Nb", "Nb", "Nb", "Nb", "Nb", "Nb", "Nb", "S", "S", "S", "S", "S", "S", "S", "S", "S", "S", "S", "S", "S"], "positions_A": [[-6.896, -3.605, 28.586], [-6.913, -0.983, 26.685], [-4.576, -2.281, 24.852], [-9.166, 0.308, 28.617], [-9.185, 2.96, 26.744], [-6.93, 1.68, 24.833], [-4.658, 0.337, 28.593], [-4.625, 2.961, 26.688], [-2.338, 1.62, 24.836], [-6.884, 4.28, 28.603], [-6.892, 6.905, 26.704], [-4.607, 5.598, 24.825], [-0.06, 0.328, 28.655], [-0.072, 2.934, 26.727], [2.22, 1.611, 24.846], [-2.353, 4.252, 28.61], [-2.354, 6.899, 26.741], [-0.12, 5.552, 24.856], [-4.639, 8.209, 28.632], [-4.617, 10.851, 26.752], [-2.354, 9.532, 24.863], [-0.002, 0.006, 21.38], [-1.398, 3.044, 21.371], [-3.334, 0.299, 21.37], [-5.266, -2.426, 21.348], [-7.19, -5.148, 21.359], [-2.8, 6.077, 21.375], [-4.732, 3.337, 21.381], [-6.658, 0.6, 21.357], [-8.58, -2.118, 21.348], [-4.212, 9.107, 21.375], [-6.143, 6.38, 21.373], [-8.064, 3.643, 21.374], [-9.982, 0.911, 21.372], [-9.64, 4.754, 19.771], [-8.764, -4.046, 19.759], [-1.578, 1.112, 19.772], [-3.506, -1.621, 19.764], [-5.436, -4.352, 19.76], [-10.164, -1.011, 19.764], [-2.981, 4.148, 19.773], [-4.906, 1.415, 19.768], [-6.834, -1.316, 19.752], [-2.455, 9.914, 19.774], [-4.383, 7.182, 19.772], [-6.31, 4.45, 19.774], [-8.236, 1.719, 19.767], [-8.939, -5.967, 18.603], [-1.231, 4.961, 18.601], [-3.154, 2.23, 18.606], [-5.081, -0.502, 18.597], [-7.011, -3.235, 18.593], [-2.632, 7.996, 18.605], [-4.558, 5.263, 18.608], [-6.484, 2.532, 18.605], [-8.413, -0.198, 18.597], [-1.753, -0.806, 18.605], [-5.959, 8.297, 18.601], [-7.887, 5.564, 18.603], [-9.815, 2.835, 18.605], [-0.002, 0.001, 17.437], [-1.405, 3.036, 17.436], [-3.329, 0.306, 17.435], [-5.256, -2.427, 17.429], [-7.186, -5.16, 17.432], [-2.807, 6.072, 17.437], [-4.732, 3.341, 17.438], [-6.659, 0.611, 17.432], [-8.589, -2.122, 17.429], [-4.206, 9.106, 17.436], [-6.133, 6.373, 17.436], [-8.062, 3.644, 17.437], [-9.99, 0.914, 17.436], [-9.637, 4.755, 15.838], [-8.761, -4.046, 15.838], [-1.577, 1.113, 15.838], [-3.504, -1.619, 15.838], [-5.432, -4.35, 15.838], [-10.163, -1.012, 15.838], [-2.979, 4.148, 15.838], [-4.906, 1.416, 15.838], [-6.834, -1.315, 15.838], [-2.453, 9.914, 15.838], [-4.38, 7.183, 15.838], [-6.308, 4.451, 15.838], [-8.235, 1.72, 15.838], [0.0, 0.0, 12.535], [-1.402, 3.035, 12.535], [-3.329, 0.304, 12.535], [-5.257, -2.428, 12.535], [-7.184, -5.159, 12.535], [-2.804, 6.07, 12.535], [-4.731, 3.338, 12.535], [-6.658, 0.607, 12.535], [-8.586, -2.124, 12.535], [-4.205, 9.105, 12.535], [-6.133, 6.373, 12.535], [-8.06, 3.642, 12.535], [-9.988, 0.91, 12.535], [-9.637, 4.755, 10.936], [-8.761, -4.046, 10.936], [-1.577, 1.113, 10.936], [-3.504, -1.619, 10.936], [-5.432, -4.35, 10.936], [-10.163, -1.012, 10.936], [-2.979, 4.148, 10.936], [-4.906, 1.416, 10.936], [-6.834, -1.315, 10.936], [-2.453, 9.914, 10.936], [-4.38, 7.183, 10.936], [-6.308, 4.451, 10.936], [-8.235, 1.72, 10.936], [-8.936, -5.969, 9.766], [-1.226, 4.957, 9.766], [-3.154, 2.226, 9.766], [-5.081, -0.506, 9.766], [-7.009, -3.237, 9.766], [-2.628, 7.992, 9.766], [-4.556, 5.26, 9.766], [-6.483, 2.529, 9.766], [-8.411, -0.202, 9.766], [-1.752, -0.809, 9.766], [-5.958, 8.295, 9.766], [-7.885, 5.564, 9.766], [-9.812, 2.833, 9.766], [0.0, 0.0, 8.601], [-1.402, 3.035, 8.601], [-3.329, 0.304, 8.601], [-5.257, -2.428, 8.601], [-7.184, -5.159, 8.601], [-2.804, 6.07, 8.601], [-4.731, 3.338, 8.601], [-6.658, 0.607, 8.601], [-8.586, -2.124, 8.601], [-4.205, 9.105, 8.601], [-6.133, 6.373, 8.601], [-8.06, 3.642, 8.601], [-9.988, 0.91, 8.601], [-9.637, 4.755, 7.0], [-8.761, -4.046, 7.0], [-1.577, 1.113, 7.0], [-3.504, -1.619, 7.0], [-5.432, -4.35, 7.0], [-10.163, -1.012, 7.0], [-2.979, 4.148, 7.0], [-4.906, 1.416, 7.0], [-6.834, -1.315, 7.0], [-2.453, 9.914, 7.0], [-4.38, 7.183, 7.0], [-6.308, 4.451, 7.0], [-8.235, 1.72, 7.0]]}, "structure_after_dft": {"cell_A": [[-2.278, 11.836, 0.0], [-9.111, -7.891, 0.0], [0.0, 0.0, 35.655]], "symbols": ["I", "Pb", "I", "I", "Pb", "I", "I", "Pb", "I", "I", "Pb", "I", "I", "Pb", "I", "I", "Pb", "I", "I", "Pb", "I", "S", "S", "S", "S", "S", "S", "S", "S", "S", "S", "S", "S", "S", "Nb", "Nb", "Nb", "Nb", "Nb", "Nb", "Nb", "Nb", "Nb", "Nb", "Nb", "Nb", "Nb", "C", "C", "C", "C", "C", "C", "C", "C", "C", "C", "C", "C", "C", "Nb", "Nb", "Nb", "Nb", "Nb", "Nb", "Nb", "Nb", "Nb", "Nb", "Nb", "Nb", "Nb", "S", "S", "S", "S", "S", "S", "S", "S", "S", "S", "S", "S", "S", "S", "S", "S", "S", "S", "S", "S", "S", "S", "S", "S", "S", "S", "Nb", "Nb", "Nb", "Nb", "Nb", "Nb", "Nb", "Nb", "Nb", "Nb", "Nb", "Nb", "Nb", "C", "C", "C", "C", "C", "C", "C", "C", "C", "C", "C", "C", "C", "Nb", "Nb", "Nb", "Nb", "Nb", "Nb", "Nb", "Nb", "Nb", "Nb", "Nb", "Nb", "Nb", "S", "S", "S", "S", "S", "S", "S", "S", "S", "S", "S", "S", "S"], "positions_A": [[-6.89, -3.61, 28.592], [-6.905, -0.982, 26.71], [-4.578, -2.288, 24.856], [-9.177, 0.299, 28.616], [-9.188, 2.954, 26.75], [-6.927, 1.678, 24.834], [-4.648, 0.336, 28.605], [-4.622, 2.961, 26.704], [-2.337, 1.627, 24.829], [-6.886, 4.275, 28.609], [-6.894, 6.893, 26.714], [-4.616, 5.584, 24.807], [-0.061, 0.336, 28.655], [-0.072, 2.94, 26.734], [2.208, 1.606, 24.842], [-2.352, 4.266, 28.607], [-2.361, 6.903, 26.726], [-0.105, 5.566, 24.855], [-4.64, 8.208, 28.623], [-4.611, 10.854, 26.754], [-2.353, 9.545, 24.841], [0.001, 0.003, 21.325], [-1.396, 3.04, 21.317], [-3.332, 0.3, 21.316], [-5.263, -2.427, 21.294], [-7.184, -5.15, 21.305], [-2.797, 6.073, 21.319], [-4.73, 3.337, 21.322], [-6.656, 0.599, 21.303], [-8.578, -2.122, 21.294], [-4.208, 9.106, 21.321], [-6.137, 6.378, 21.315], [-8.06, 3.642, 21.322], [-9.982, 0.908, 21.317], [-9.636, 4.756, 19.722], [-8.761, -4.045, 19.711], [-1.576, 1.114, 19.723], [-3.503, -1.619, 19.716], [-5.431, -4.35, 19.71], [-10.161, -1.011, 19.715], [-2.978, 4.149, 19.723], [-4.905, 1.417, 19.718], [-6.832, -1.314, 19.703], [-2.452, 9.915, 19.724], [-4.379, 7.183, 19.722], [-6.306, 4.452, 19.723], [-8.233, 1.721, 19.719], [-8.937, -5.97, 18.542], [-1.228, 4.958, 18.54], [-3.152, 2.227, 18.544], [-5.078, -0.504, 18.536], [-7.008, -3.238, 18.532], [-2.628, 7.994, 18.543], [-4.555, 5.261, 18.545], [-6.482, 2.531, 18.543], [-8.411, -0.199, 18.536], [-1.75, -0.808, 18.544], [-5.954, 8.295, 18.54], [-7.884, 5.563, 18.541], [-9.812, 2.834, 18.544], [0.0, 0.0, 17.366], [-1.404, 3.034, 17.364], [-3.327, 0.305, 17.364], [-5.254, -2.428, 17.358], [-7.184, -5.161, 17.361], [-2.804, 6.07, 17.365], [-4.73, 3.34, 17.366], [-6.657, 0.611, 17.36], [-8.587, -2.123, 17.358], [-4.202, 9.105, 17.365], [-6.13, 6.372, 17.364], [-8.059, 3.644, 17.365], [-9.987, 0.913, 17.364], [-9.637, 4.755, 15.765], [-8.761, -4.046, 15.765], [-1.577, 1.113, 15.765], [-3.504, -1.619, 15.765], [-5.432, -4.35, 15.765], [-10.163, -1.012, 15.765], [-2.979, 4.148, 15.765], [-4.906, 1.416, 15.765], [-6.834, -1.315, 15.765], [-2.453, 9.914, 15.765], [-4.38, 7.183, 15.765], [-6.308, 4.451, 15.765], [-8.235, 1.72, 15.765], [0.0, 0.0, 12.612], [-1.402, 3.035, 12.612], [-3.329, 0.304, 12.612], [-5.257, -2.428, 12.612], [-7.184, -5.159, 12.612], [-2.804, 6.07, 12.612], [-4.731, 3.338, 12.612], [-6.658, 0.607, 12.612], [-8.586, -2.124, 12.612], [-4.205, 9.105, 12.612], [-6.133, 6.373, 12.612], [-8.06, 3.642, 12.612], [-9.988, 0.91, 12.612], [-9.637, 4.755, 11.014], [-8.761, -4.046, 11.014], [-1.577, 1.113, 11.014], [-3.504, -1.619, 11.014], [-5.432, -4.35, 11.014], [-10.163, -1.012, 11.014], [-2.979, 4.148, 11.014], [-4.906, 1.416, 11.014], [-6.834, -1.315, 11.014], [-2.453, 9.914, 11.014], [-4.38, 7.183, 11.014], [-6.308, 4.451, 11.014], [-8.235, 1.72, 11.014], [-8.936, -5.969, 9.834], [-1.226, 4.957, 9.834], [-3.154, 2.226, 9.834], [-5.081, -0.506, 9.834], [-7.009, -3.237, 9.834], [-2.628, 7.992, 9.834], [-4.556, 5.26, 9.834], [-6.483, 2.529, 9.834], [-8.411, -0.202, 9.834], [-1.752, -0.809, 9.834], [-5.958, 8.295, 9.834], [-7.885, 5.564, 9.834], [-9.812, 2.833, 9.834], [0.0, 0.0, 8.658], [-1.402, 3.035, 8.658], [-3.329, 0.304, 8.658], [-5.257, -2.428, 8.658], [-7.184, -5.159, 8.658], [-2.804, 6.07, 8.658], [-4.731, 3.338, 8.658], [-6.658, 0.607, 8.658], [-8.586, -2.124, 8.658], [-4.205, 9.105, 8.658], [-6.133, 6.373, 8.658], [-8.06, 3.642, 8.658], [-9.988, 0.91, 8.658], [-9.637, 4.755, 7.061], [-8.761, -4.046, 7.061], [-1.577, 1.113, 7.061], [-3.504, -1.619, 7.061], [-5.432, -4.35, 7.061], [-10.163, -1.012, 7.061], [-2.979, 4.148, 7.061], [-4.906, 1.416, 7.061], [-6.834, -1.315, 7.061], [-2.453, 9.914, 7.061], [-4.38, 7.183, 7.061], [-6.308, 4.451, 7.061], [-8.235, 1.72, 7.061]]}}], "run_times": ["starting structure from the learned potential PET-MAD (151 atoms): 62 s on 16 vCPUs (AMD EPYC).", "r²SCAN+rVV10 relaxation in our DFT code (151 atoms): 522 s on 60 vCPUs (Intel Xeon).", "r²SCAN+rVV10 single point in our DFT code (151 atoms): 255 s on 60 vCPUs (AMD EPYC).", "r²SCAN+rVV10 single points on the whole and its two parts in our DFT code (151 atoms): 147 s on 60 vCPUs (AMD EPYC).", "HSE06 run on the free sheet of PbI₂ for its spin–orbit shifts, without the coupling, started from r²SCAN, in our DFT code (3 atoms): 760 s on 16 vCPUs (Intel Xeon).", "HSE06 run on the free sheet of PbI₂ for its spin–orbit shifts, with the coupling, started from r²SCAN, in our DFT code (3 atoms): 3,174 s on 16 vCPUs (Intel Xeon)."]}